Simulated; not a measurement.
{"formula": "Cu2HgI4", "space_group": "I-42m", "property": "band gap", "method": {"name": "HSE06, without phonons or spin–orbit coupling, but for the values that name the coupling", "program": "dft", "known_error": "In our tests on 80 compounds of Cu or Ag, HSE06 missed the measured gap by 0.35 eV on average, and was usually too narrow."}, "notes": ["The change that spin–orbit coupling makes to the gap is from HSE06 made self-consistent with it.", "The remaining notes are on the crystal's structure and ground state.", "r²SCAN binds monovalent Cu in halides too weakly against divalent Cu and the metal, by 0.3 to 0.5 eV for each Cu atom in our tests against measurement. So it makes the real CuCl, CuBr and CuI unstable, and halides with less Cu too stable."], "structure": {"cell": {"a": 6.03, "c": 12.348}, "sites": [["Cu", "4d", 0, 0.5, 0.25], ["Hg", "2a", 0, 0, 0], ["I", "8i", 0.2273, 0.2273, 0.3692]], "relaxed_in": "r²SCAN+rVV10", "starting_structure": "a measured one from the Crystallography Open Database"}, "values": {"band_gap_eV": 1.78, "gap_type": "direct", "valence_top_at": "Γ", "conduction_bottom_at": "Γ", "least_direct_gap_eV": 1.78, "band_gap_with_spin_orbit_eV": 1.53, "least_direct_gap_with_spin_orbit_eV": 1.53}, "measured": ["Measured on Cu2HgI4 (I-42m): band gap 1.96 eV (film, optical measurement)."], "ground_state": {"method": "r²SCAN+rVV10", "program": "dft", "energy_above_hull_meV_per_atom": 5, "band_gap_eV": 0.88, "band_gap_with_spin_orbit_eV": 0.73, "magnetic_order": "none"}, "run_times": {"this_property": ["HSE06 single point with band energies, 2 runs (7 atoms): 21 s (16 k-points, bands at 1 k-point) and 34 s (75 k-points, bands at 3 k-points) on 16 vCPUs (AMD EPYC).", "HSE06+SOC single point with band energies (7 atoms, 16 k-points, bands at 1 k-point): 2.1 min on 16 vCPUs (AMD EPYC).", "Together these used 48 vCPU-minutes."]}}